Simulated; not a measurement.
{"material": "amorphous SiO₂/largely crystalline HfO₂ with an oxide layer of 75% P and 25% Pr", "family": "dipole layers between amorphous silica and largely crystalline hafnia", "design": {"dopant": "P", "codopant": "Pr", "share": 25}, "added_cations_1e14_per_cm2": {"P": 5.44, "Pr": 1.81}, "method": "Learned potentials made this structure. NEP89 quenched the two films, and PET-MAD relaxed them, and then, with every mass set to 25 u, melted the middle of the stack at 5000 K, held it at 3200 K for 4.5 ps, cooled it to 1400 K in 9 ps and then to 100 K, and relaxed it. r²SCAN in our DFT code at 500 eV (PAW, Γ point, dipole correction) then relaxed it for up to 12 steps, towards 0.12 eV/Å. Atoms tagged 0 stayed where the potentials put them, and those tagged 2 moved as one body. The undoped stacks' and crystalline oxides' values were calculated beforehand in our DFT code, with the same PAW files. A threshold shift is the vacuum step of a blank, which is the same stack with a layer of HfO₂, less this stack's. The learned potential is poor for open 4f shells, so it melted La in place of Pr, and only the DFT relaxation tells the two apart. There Pr is trivalent, with its 4f electrons held in the core, so their levels are left out of the gap. In trials with P alone, no chain of bonds joined the silica to the hafnia in 3 of 16 cells. The shift of such a cell is that of two separate faces with the oxide between them, and not of a bonded gate stack.", "check_against_measurements": "This method missed its check: for six elements, differences between mean shifts were 0.32 V off, where 0.25 was allowed and predicting no change gives 0.44. That supports a large change's direction, and not its size. The other quantities are unchecked. No measured shift was compared for P. No measured shift was compared for Pr.", "limits": "There is no silicon channel, gate metal or fixed charge, and the layer was put at the interface by hand. The potentials have no explicit long-range electrostatics. PET-MAD's energies favour large dipoles more than r²SCAN's do, so it probably exaggerates differences between layers. The slab's free faces can set its gap. The melt's height is fixed by an assumed volume for each oxide, which the added thickness mostly repeats.", "note": "This is one small glass. Its step scatters from glass to glass by 0.6 to 1.2 V, depending on the layer, so only the mean of many is a prediction. A state's shares are as our DFT code divides it among the atoms, and another division would give other shares.", "caution": "Some of these results are doubtful; see the notes after them.", "zero_of_the_shifts": "The blank only adds HfO₂ to HfO₂, which should shift nothing, yet its vacuum step lies 0.26 ± 0.05 V from that of the stack with no layer, for an unknown cause. So the zero of these shifts is unsure by about that much, and those from the blank were mostly more negative than the measured ones.", "threshold_shift_of_all_cells_V": {"mean": -0.481, "standard_error": 0.098, "cells": 127, "mean_from_the_stack_with_no_layer": -0.208}, "r2SCAN": {"vacuum_step_hafnia_less_silica_eV": -0.638, "slab_gap_eV": 4.743, "highest_filled_state_shares": {"O": 0.96, "Si": 0.0, "Hf": 0.04, "Pr": 0.0, "P": 0.0}, "lowest_empty_state_shares": {"O": 0.4, "Si": 0.0, "Hf": 0.57, "Pr": 0.01, "P": 0.01}, "threshold_shift_V": -1.138, "largest_force_left_eV_per_angstrom": 0.077, "dopants": {"P": {"effective_coordination_number": 3.86, "oxygen_bond_angstrom": 1.535, "share_of_its_oxygens_on_Si": 0.26, "share_of_its_oxygens_on_Hf": 0.65}, "Pr": {"effective_coordination_number": 5.76, "oxygen_bond_angstrom": 2.447, "share_of_its_oxygens_on_Si": 0.0, "share_of_its_oxygens_on_Hf": 0.92}}, "Si_O_Si_bridges": 43, "oxygens_on_one_Si": 10, "O_O_bonds": 0}, "structure_from_the_learned_potentials": {"cell_angstrom": [10.5, 10.5, 31.0], "elements": "O O Si O Si Si Si O O O O Si O O O O O O O Si O Si O Si O Si Si O O Si O Si O O O O O Si O O Si O Si Si O O Si O O O O Si Si O O O Si O Si O O O O O O O O Si O Si Si O O O O O Hf O O Hf Hf Hf O O Hf O O O O O Hf O O Hf Hf Hf Hf O O O O O Hf O Hf O O O Hf O O O O O O O Hf Hf Hf Hf Hf O Hf Hf O O O O O O Hf O O Hf O O O Hf O O Hf O O O O Pr O O O P O O O O O O O P P O O P P O O P O O Pr O", "tags": "10101110010010010110101010010010010000111011101000000100111001110110001011212111111121122221121212111121122121122222111111212111111121111221111111111111111111111111111111", "positions_angstrom": [[3.416, 1.254, 10.226], [4.858, 1.587, 7.868], [4.962, 6.852, 9.731], [4.294, 5.002, 6.947], [0.834, 3.952, 11.922], [3.101, 2.01, 11.618], [0.374, 0.569, 14.561], [9.667, 4.363, 6.351], [8.791, 8.791, 8.494], [2.078, 5.018, 11.775], [9.619, 6.216, 8.014], [8.195, 3.984, 6.972], [4.357, 5.924, 10.896], [8.882, 0.385, 5.4], [7.023, 5.058, 6.616], [10.134, 3.958, 10.79], [2.601, 3.229, 6.135], [3.466, 1.083, 12.901], [7.732, 2.685, 10.714], [2.325, 1.642, 6.236], [0.834, 9.945, 13.399], [7.65, 1.052, 6.246], [1.632, 1.493, 14.86], [9.894, 7.629, 8.751], [9.68, 0.915, 17.286], [5.708, 5.776, 7.203], [1.197, 8.036, 6.475], [9.155, 6.199, 12.713], [0.794, 8.129, 8.072], [0.125, 5.529, 6.921], [5.56, 8.162, 10.428], [8.999, 10.402, 8.5], [2.305, 1.253, 7.839], [4.86, 4.49, 15.847], [0.942, 1.291, 5.493], [7.701, 0.554, 7.798], [5.988, 5.991, 8.791], [3.509, 1.893, 8.746], [6.753, 10.463, 10.663], [7.961, 8.062, 11.311], [3.692, 4.866, 11.884], [0.524, 9.231, 5.622], [6.644, 8.966, 11.251], [3.173, 1.543, 14.437], [1.547, 2.486, 11.808], [8.339, 3.732, 8.569], [9.342, 5.027, 13.8], [3.242, 3.494, 8.755], [4.696, 9.592, 7.312], [5.389, 7.23, 6.542], [7.774, 2.646, 6.193], [4.857, 0.524, 6.61], [4.173, 8.086, 7.219], [8.031, 5.424, 10.564], [3.883, 7.493, 8.713], [3.593, 0.827, 5.627], [8.59, 3.947, 10.152], [7.098, 10.289, 14.743], [8.807, 6.696, 11.232], [1.544, 5.079, 7.581], [6.196, 0.616, 5.712], [8.069, 1.015, 12.555], [4.052, 3.326, 11.565], [10.052, 7.196, 10.311], [0.556, 6.672, 5.854], [9.14, 0.543, 9.994], [0.244, 4.288, 13.415], [10.387, 0.167, 5.98], [2.803, 8.039, 6.359], [2.924, 4.26, 7.35], [7.938, 1.084, 10.978], [10.269, 0.291, 7.59], [5.659, 0.679, 20.009], [8.501, 1.019, 22.802], [6.085, 4.513, 23.777], [7.542, 1.955, 16.341], [1.81, 6.259, 24.753], [3.323, 8.389, 17.611], [5.083, 2.825, 21.934], [4.304, 9.514, 16.238], [6.825, 6.147, 18.647], [10.375, 9.532, 17.713], [0.294, 7.963, 20.858], [8.502, 8.003, 22.755], [9.495, 1.01, 24.531], [7.568, 2.641, 21.217], [3.021, 0.852, 20.94], [6.083, 1.012, 23.784], [8.281, 2.76, 24.878], [3.14, 8.011, 24.715], [6.973, 6.265, 23.158], [9.003, 8.136, 16.612], [8.261, 3.873, 13.951], [1.81, 9.756, 24.757], [4.082, 8.03, 22.875], [6.974, 2.762, 23.159], [8.782, 4.446, 20.652], [8.279, 6.255, 24.874], [1.35, 10.015, 18.859], [1.871, 3.871, 18.14], [9.883, 2.736, 20.208], [7.044, 4.271, 19.396], [9.497, 4.511, 24.518], [6.858, 7.974, 19.428], [5.842, 2.609, 19.974], [3.136, 1.009, 24.704], [0.059, 2.753, 23.815], [2.608, 6.126, 16.615], [6.974, 9.763, 23.162], [8.544, 4.437, 22.73], [2.53, 6.278, 22.9], [8.279, 9.757, 24.884], [0.058, 6.258, 23.818], [0.057, 9.756, 23.826], [6.083, 8.012, 23.785], [0.77, 4.506, 25.591], [3.995, 4.538, 22.812], [3.961, 0.963, 22.793], [7.685, 1.96, 14.265], [1.774, 6.37, 20.966], [3.745, 4.535, 17.618], [3.01, 4.691, 21.001], [9.495, 8.011, 24.527], [8.746, 7.915, 20.675], [3.138, 4.512, 24.703], [5.02, 6.274, 22.33], [3.014, 8.068, 21.054], [2.554, 9.786, 22.905], [4.387, 3.045, 18.745], [7.635, 6.222, 21.211], [6.814, 9.952, 19.06], [5.04, 9.747, 22.349], [0.77, 1.011, 25.6], [9.008, 1.02, 20.812], [0.883, 7.717, 17.363], [7.227, 6.4, 16.609], [8.946, 6.162, 19.104], [1.809, 2.758, 24.751], [0.769, 8.005, 25.598], [7.683, 9.772, 21.168], [1.791, 9.731, 20.811], [5.436, 8.393, 15.056], [0.263, 5.076, 20.629], [2.673, 2.759, 22.893], [9.576, 1.405, 14.58], [0.116, 5.17, 17.697], [0.483, 9.761, 15.641], [0.28, 0.456, 21.276], [5.789, 9.85, 17.426], [8.313, 7.093, 15.8], [9.162, 3.357, 17.593], [7.792, 1.487, 18.779], [8.985, 9.565, 19.166], [0.731, 7.489, 14.25], [2.729, 8.985, 14.853], [9.264, 5.934, 15.265], [6.176, 8.962, 12.828], [1.274, 8.819, 14.468], [6.626, 8.953, 14.296], [7.73, 7.789, 14.476], [3.331, 3.179, 14.466], [4.701, 3.935, 14.449], [2.328, 7.248, 17.617], [4.424, 5.075, 13.392], [5.777, 2.955, 14.045], [8.569, 1.968, 17.466], [4.098, 0.838, 15.519], [2.225, 6.506, 18.964], [1.779, 2.8, 20.361], [4.906, 5.856, 18.415]]}, "structure_after_r2SCAN": {"cell_angstrom": [10.5, 10.5, 31.0], "elements": "O O Si O Si Si Si O O O O Si O O O O O O O Si O Si O Si O Si Si O O Si O Si O O O O O Si O O Si O Si Si O O Si O O O O Si Si O O O Si O Si O O O O O O O O Si O Si Si O O O O O Hf O O Hf Hf Hf O O Hf O O O O O Hf O O Hf Hf Hf Hf O O O O O Hf O Hf O O O Hf O O O O O O O Hf Hf Hf Hf Hf O Hf Hf O O O O O O Hf O O Hf O O O Hf O O Hf O O O O Pr O O O P O O O O O O O P P O O P P O O P O O Pr O", "tags": "10101110010010010110101010010010010000111011101000000100111001110110001011212111111121122221121212111121122121122222111111212111111121111221111111111111111111111111111111", "positions_angstrom": [[3.394, 1.262, 10.227], [4.858, 1.587, 7.868], [4.961, 6.851, 9.735], [4.294, 5.002, 6.947], [0.812, 3.972, 11.918], [3.067, 2.013, 11.623], [0.357, 0.652, 14.576], [9.667, 4.363, 6.351], [8.791, 8.791, 8.494], [2.06, 5.03, 11.764], [9.619, 6.216, 8.014], [8.195, 3.984, 6.972], [4.344, 5.904, 10.872], [8.882, 0.385, 5.4], [7.023, 5.058, 6.616], [10.122, 3.97, 10.777], [2.601, 3.229, 6.135], [3.418, 1.086, 12.906], [7.72, 2.688, 10.704], [2.325, 1.642, 6.236], [0.82, 10.068, 13.383], [7.65, 1.052, 6.246], [1.645, 1.514, 14.949], [9.894, 7.629, 8.751], [9.693, 0.939, 17.279], [5.708, 5.776, 7.203], [1.197, 8.036, 6.475], [9.129, 6.23, 12.718], [0.794, 8.129, 8.072], [0.125, 5.529, 6.921], [5.561, 8.149, 10.451], [8.999, 10.402, 8.5], [2.305, 1.253, 7.839], [4.829, 4.514, 15.834], [0.942, 1.291, 5.493], [7.701, 0.554, 7.798], [5.988, 5.991, 8.791], [3.509, 1.893, 8.746], [6.75, 10.47, 10.679], [7.969, 8.083, 11.297], [3.674, 4.87, 11.882], [0.524, 9.231, 5.622], [6.644, 8.972, 11.269], [3.167, 1.557, 14.449], [1.517, 2.501, 11.809], [8.339, 3.732, 8.569], [9.324, 5.07, 13.813], [3.242, 3.494, 8.755], [4.696, 9.592, 7.312], [5.389, 7.23, 6.542], [7.774, 2.646, 6.193], [4.857, 0.524, 6.61], [4.173, 8.086, 7.219], [8.025, 5.438, 10.561], [3.883, 7.493, 8.713], [3.593, 0.827, 5.627], [8.576, 3.957, 10.155], [7.146, 10.295, 14.76], [8.804, 6.712, 11.231], [1.544, 5.079, 7.581], [6.196, 0.616, 5.712], [8.078, 1.044, 12.562], [4.023, 3.326, 11.571], [10.056, 7.199, 10.308], [0.556, 6.672, 5.854], [9.134, 0.543, 9.992], [0.211, 4.318, 13.397], [10.387, 0.167, 5.98], [2.803, 8.039, 6.359], [2.924, 4.26, 7.35], [7.937, 1.09, 10.986], [10.269, 0.291, 7.59], [5.714, 0.677, 20.049], [8.518, 1.022, 22.794], [6.097, 4.519, 23.772], [7.565, 1.989, 16.329], [1.822, 6.265, 24.748], [3.322, 8.306, 17.527], [5.096, 2.832, 21.936], [4.28, 9.54, 16.242], [6.818, 6.141, 18.674], [10.378, 9.542, 17.699], [0.306, 7.968, 20.849], [8.518, 8.002, 22.748], [9.507, 1.016, 24.526], [7.587, 2.647, 21.218], [3.038, 0.864, 20.926], [6.095, 1.018, 23.779], [8.293, 2.766, 24.873], [3.152, 8.017, 24.71], [6.985, 6.271, 23.153], [8.957, 8.168, 16.632], [8.228, 3.932, 13.96], [1.822, 9.762, 24.752], [4.093, 8.037, 22.878], [6.985, 2.768, 23.154], [8.791, 4.455, 20.655], [8.291, 6.261, 24.869], [1.381, 9.966, 18.824], [1.921, 3.828, 18.258], [9.875, 2.744, 20.194], [7.053, 4.275, 19.413], [9.509, 4.517, 24.514], [6.889, 7.983, 19.401], [5.865, 2.605, 19.973], [3.148, 1.014, 24.7], [0.07, 2.759, 23.81], [2.516, 6.031, 16.62], [6.985, 9.768, 23.157], [8.553, 4.456, 22.725], [2.55, 6.288, 22.899], [8.29, 9.762, 24.879], [0.07, 6.264, 23.813], [0.069, 9.762, 23.822], [6.094, 8.018, 23.78], [0.782, 4.512, 25.586], [4.011, 4.549, 22.811], [3.974, 0.968, 22.787], [7.678, 2.01, 14.269], [1.798, 6.385, 20.969], [3.755, 4.492, 17.654], [3.045, 4.712, 20.986], [9.507, 8.017, 24.522], [8.761, 7.926, 20.669], [3.15, 4.518, 24.698], [5.038, 6.282, 22.329], [3.029, 8.073, 21.043], [2.566, 9.791, 22.895], [4.506, 2.972, 18.625], [7.624, 6.237, 21.197], [6.828, 9.957, 19.053], [5.053, 9.752, 22.354], [0.782, 1.017, 25.595], [9.017, 1.027, 20.805], [0.854, 7.703, 17.295], [7.228, 6.381, 16.626], [8.95, 6.157, 19.112], [1.821, 2.764, 24.746], [0.781, 8.011, 25.594], [7.705, 9.771, 21.167], [1.82, 9.747, 20.792], [5.417, 8.439, 15.056], [0.283, 5.073, 20.615], [2.672, 2.769, 22.884], [9.595, 1.543, 14.566], [0.156, 5.166, 17.791], [0.403, 9.801, 15.606], [0.308, 0.487, 21.239], [5.742, 9.861, 17.45], [8.301, 7.101, 15.827], [9.182, 3.381, 17.594], [7.798, 1.507, 18.761], [9.004, 9.584, 19.159], [0.698, 7.583, 14.134], [2.674, 9.067, 14.855], [9.281, 5.973, 15.28], [6.198, 8.983, 12.845], [1.231, 8.904, 14.422], [6.635, 8.973, 14.318], [7.701, 7.778, 14.501], [3.316, 3.198, 14.434], [4.682, 3.956, 14.439], [2.286, 7.208, 17.571], [4.416, 5.094, 13.374], [5.764, 2.983, 14.034], [8.588, 1.996, 17.461], [4.139, 0.869, 15.499], [2.166, 6.526, 18.947], [1.727, 2.82, 20.453], [4.899, 5.837, 18.438]]}, "notes_on_the_results": {"known_limit": "Where our DFT code holds a lanthanide's 4f shell in the core, it uses pslibrary's PAW files with an added f projector. That projector was set by agreement with VASP, so a repeat in VASP isn't wholly independent. "}, "run_times": ["melt and quench of 2 cells with the learned potential PET-MAD, 64 runs (170 atoms): 2,153 to 7,219 s each on 4 vCPUs (AMD EPYC, Intel Xeon).", "r²SCAN relaxation in our DFT code, 128 runs (170 atoms): 154 to 1,458 s each on 16 vCPUs (AMD EPYC, Intel Xeon).", "HSE06 single point in our DFT code, 4 runs (170 atoms): 589 to 889 s each on 16 vCPUs (AMD EPYC, Intel Xeon)."]}